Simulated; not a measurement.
{"formula": "AlAs", "space_group": "F-43m", "property": "the optical frequencies, with the atoms that move in each", "method": {"name": "lattice dynamics at Γ, starting from the crystal as relaxed in r²SCANh", "program": "our DFT code", "run_in": "r²SCANh", "as_run": ["Our DFT code calculated the vibrations at Γ by perturbation theory in r²SCANh, for the relaxed crystal."], "in_general": "The harmonic frequencies at the zone centre of the primitive cell are calculated in the ground state's own method and magnetic order, for a metal or an insulator. They leave out the longitudinal shift, anharmonicity and the rest of the zone, so they can't show that a crystal is stable. Against 15 or more crystals' measurements, r²SCAN's and HSE06's highest frequency was typically 2 or 3% off, more if soft. Our DFT code gives the force constants, or VASP the forces on displaced atoms, from which our own scripts take them. The scripts impose the crystal's symmetry and the acoustic sum rule, and find the modes."}, "notes": ["Our DFT code calculated the vibrations at Γ by perturbation theory in r²SCANh, for the relaxed crystal."], "structure": {"cell": {"a": 5.67}, "sites": [["Al", "4a", 0, 0, 0], ["As", "4c", 0.25, 0.25, 0.25]], "relaxed_in": "r²SCANh", "starting_structure": "a measured one from the Crystallography Open Database"}, "values": {"lowest_optical_vibration_at_Γ_in_cm⁻¹": 361, "highest_vibration_at_Γ_without_the_longitudinal_shift_in_cm⁻¹": 361}, "notes_on_the_results": {"notes": ["Optical vibrations at Γ in cm⁻¹: 361 (×3). Its kinetic energy is 74% Al and 26% As. In a polar crystal these are the transverse frequencies.", "Each element's frequency in cm⁻¹, if one of its atoms moved in every primitive cell, all in step, with the other atoms held, as a root mean square over sites and directions: Al 310 and As 186. The root mean square of all the frequencies at Γ, with the three acoustic ones as zero, is 255 cm⁻¹."]}, "run_times": {"this_calculation": ["Our DFT code, r²SCANh DFPT Γ-point phonons with their ground state (2 atoms, 7×7×7 k-mesh): 51 s on 16 vCPUs (Intel Xeon)."]}}